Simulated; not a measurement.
{"step": "Al(CH3)2Cl2* → Al(CH3)2Cl* + Cl*", "face": "θ-CuAl₂(001)", "about": "Part of a network of reactions for the thermal atomic layer deposition of CuAl2 on itself. The slab was cut from the crystal at rev-vdW-DF2's lattice (a = 6.044, c = 4.870 Å), and is 7.1 Å thick, with its lowest 55% of atoms held and Al outermost. In rev-vdW-DF2 it had the lowest surface energy of 29 endings of 9 low-index faces that aren't polar, each in its smallest cell, at chemical potentials midway between those of the film's equilibria with its two neighbouring solids. In rev-vdW-DF2's tests of this slab with Cl, CO and an adatom, a finer k-mesh than the energies' moved an energy of adsorption by up to 0.07 eV (5.8%), a wider cell (where the site was the same) by 0.02 eV (1.8%), and more held layers by 0.10 eV (8.0%), where the percentages are of those energies' mean size. The film is taken to be this form of the crystal, though it may grow in another, or be amorphous.", "method": "Plane-wave PAW DFT in our DFT code. rev-vdW-DF2 made the structures and vibrations, from starts that learned potentials proposed, and r²SCAN+rVV10, optB88-vdW and RPBE are single points on those structures. optB88-vdW is close kin to rev-vdW-DF2, so their agreement shows little, and RPBE has no dispersion, so it binds large fragments too weakly. A star marks what is adsorbed. Each fragment is alone in its cell on a clean face, where a film that grows is crowded and rough. Energies are electronic, with no zero-point energy unless they say so. The slab is Al64Cu24, with its lowest 48 atoms held, in a cell of 1.46 nm² by 27.5 Å, with a dipole correction. Its k-mesh is 3×3 for structures and 3×3 for energies, which are extrapolated from a Gaussian smearing of 0.2 eV. Each energy had a search for lower electronic states. rev-vdW-DF2's also tested for a magnet, and the other methods have spin only where it found one. Wavenumbers are with the slab held still, so by the reduced mass the stretch of a bond to one of its atoms is too low, by up to about half where that atom is much the lighter. Reactants and products are each at their lowest found, and apart, from runs that aren't among those timed here. For a metal complex that any cycle doses, a whole silane, H2, O2, O3 and N2O, that is only among the forms in which it lands from the gas. Atoms count as bonded within 1.22 times the sum of their covalent radii plus 0.1 Å, and hollows of different stacking aren't told apart.", "search": "The learned potential PET-MAD began 18 scans and 40 guesses with the bonds half made, and refined the lowest, which it also tried at 24 other places. Another learned potential climbed from 32 copies of the lowest tops. DFT tried 1 of the lowest paths, and a lower one may exist. Moves between sites and conformers are taken to be faster than the step. One calculator jumped between all these structures, which is the likely cause of any warning on its trajectory's energy.", "known_errors": ["Against 15 barriers of small molecules on Ru, Rh, Ir and NiAl, derived from measurements (three are those of functionals that match molecular beams, one of them RPBE), the mean absolute error was 0.41 eV (46% of the mean size) in rev-vdW-DF2, 0.50 (55%) in r²SCAN+rVV10, 0.35 (39%) in optB88-vdW and 0.16 (18%) in RPBE. On average rev-vdW-DF2 put the 7 from the gas 0.56 eV (77%) too low, the 5 splittings on the surface 0.29 eV (31%) too low and the 3 recombinations 0.28 eV (22%) too high. In rev-vdW-DF2, 29 differences between them of over 0.2 eV (0.87 on average) were 58% off, and 86% had the right sign. So rev-vdW-DF2 missed our pass mark (0.2 eV and 25%, with differences under 50% off and 85% right in sign). RPBE met it. Trends between faces are barely tested. No measured case had a halogen, a precursor or a large ligand, or was on Mo or a silicide.", "In all 26 whole reactions that were checked against tabulated enthalpies (of metal halides, carbonyls and RuO₄), all four methods put the way from the gaseous precursor to the film too far uphill, by a mean 1.6 to 1.9 eV a molecule (47% to 57% of the mean size). Their spread doesn't show this error, and how it's shared among the steps is unknown.", "A random 162 steps were searched again on PET-MAD alone, about three times as hard and from another seed. In rev-vdW-DF2 its top was over 0.1 eV lower (about 14% of a typical barrier) in 24, and that much higher in 11. Only 10 of the lower ones were converged saddles that lead to the products, and those were at most 0.5 eV lower.", "As a test of the program alone, VASP made r²SCAN+rVV10 single points on the same structures for 1099 steps of smaller fragments without spin. Its barriers differed from our DFT code's by a mean 0.004 eV (0.6% of their mean size), and by at most 0.03."], "outcome": "The top is a saddle that was converged on DFT's forces, with a negative curvature along its mode. DFT relaxations from its two sides gave the structures before and after it. Those could stop at 0.05 eV/Å, so either may be a shelf and no true minimum.", "top_above_the_reactants_eV": {"rev-vdW-DF2": 0.16, "r²SCAN+rVV10": 0.09, "optB88-vdW": 0.18, "RPBE": 0.14, "range": "0.09 eV, 63% of their mean size (0.09 eV without RPBE)"}, "reaction_energy_eV": {"rev-vdW-DF2": 0.01, "r²SCAN+rVV10": 0.05, "optB88-vdW": 0.0, "RPBE": -0.15, "range": "0.20 eV, of values near zero (0.05 eV without RPBE)", "signs": "differ, but only by RPBE's"}, "rates": {"about": "By transition-state theory, at kT/h over the highest in free energy of the top and the two sides, with no tunnelling, diffusion or count of equivalent paths. Where two fragments meet, a constant is per site, and is to be multiplied by both coverages. The adsorbate's atoms vibrate harmonically on a rigid slab, with imaginary modes and those under 50 cm⁻¹ raised to that, which understates the entropy of what is loosely bound.", "°C": [200, 300, 400], "forward": {"rev-vdW-DF2_zero_point_change_to_the_top_eV": -0.01, "rev-vdW-DF2_prefactor_over_the_top_at_300_°C_per_s": "2.2e+12", "log10_rate_constant_per_s": {"rev-vdW-DF2": [10.8, 11.0, 11.2], "r²SCAN+rVV10": [11.5, 11.7, 11.8], "optB88-vdW": [10.5, 10.9, 11.1], "RPBE": [10.9, 11.2, 11.4], "range": [1.0, 0.8, 0.7], "range_without_RPBE": [1.0, 0.8, 0.7]}}, "backward": {"rev-vdW-DF2_zero_point_change_to_the_top_eV": 0.0, "rev-vdW-DF2_prefactor_over_the_top_at_300_°C_per_s": "9.6e+11", "log10_rate_constant_per_s": {"rev-vdW-DF2": [10.4, 10.7, 10.9], "r²SCAN+rVV10": [11.5, 11.6, 11.7], "optB88-vdW": [10.0, 10.4, 10.6], "RPBE": [8.9, 9.4, 9.8], "range": [2.6, 2.2, 1.9], "range_without_RPBE": [1.5, 1.2, 1.1]}}}, "in_rev-vdW-DF2": {"apart": {"Al(CH3)2Cl2*": "Al to 2 Al; Cl to 1 Al (×2)", "Al(CH3)2Cl*": "Al to 2 Al; Cl to 1 Al", "Cl*": "Cl to 1 Al"}, "along_the_path": {"before": {"eV_against_the_top_on_the_structures_mesh": -0.17, "parting_Al1–Cl11_Å": 2.55, "bonded": "Al to 2 Al; Cl to 1 Al (×2)"}, "top": {"eV_against_the_top_on_the_structures_mesh": 0.0, "parting_Al1–Cl11_Å": 3.73, "bonded": "Al to 2 Al; Cl to 1 Al (×2)"}, "after": {"eV_against_the_top_on_the_structures_mesh": -0.1, "parting_Al1–Cl11_Å": 4.37, "bonded": "Al to 2 Al; Cl to 1 Al; Cl to 2 Al"}}, "at_the_top": {"bonds_to_the_slab_Å": {"Al1–Al(s)": [2.84, 2.84], "Cl10–Al(s)": [2.37], "Cl11–Al(s)": [2.23]}, "own_bonds_Å": {"Al1–C2": 1.98, "Al1–C6": 1.98, "Al1–Cl10": 2.33}, "bader_charge_e": -1.21, "bader_charges_e": {"Al1": 1.93, "C2": -0.71, "C6": -0.71, "Cl10": -0.88, "Cl11": -0.83}, "work_function_eV": {"clean": 4.06, "with_it": 4.3}, "largest_move_of_a_slab_atom_Å": 0.23, "wavenumbers_cm-1": "43i 52 60 69 71 88 107 115 128 147 148 175 213 252 292 537 573 626 658 667 707 1163 1167 1389 1391 1394 1400 2916 2919 2990 2991 3018 3019", "structure_Å": "Al1 0.00 0.00 2.44; C2 1.61 -0.85 3.23; H3 1.48 -0.82 4.32; H4 1.73 -1.90 2.93; H5 2.53 -0.31 2.98; C6 -0.85 1.60 3.23; H7 -0.88 1.45 4.32; H8 -1.89 1.76 2.89; H9 -0.28 2.52 3.02; Cl10 -1.65 -1.65 2.54; Cl11 2.63 2.63 2.09; Al(s) 1.04 -0.86 -0.06; Al(s) -0.86 1.04 -0.06; Al(s) -1.99 -1.98 0.21; Al(s) 2.10 2.10 -0.02"}}, "run_times": ["a search for a fragment's poses with the learned potential PET-MAD (99 atoms): 632 s on 16 vCPUs (AMD EPYC).", "a search for a step's saddles with the learned potential PET-MAD (99 atoms): 1,383 s on 16 vCPUs (AMD EPYC).", "rev-vdW-DF2 search for a saddle and its ends in our DFT code, with the learned potential PET-MAD choosing the steps (99 atoms): 485 s on 16 vCPUs (AMD EPYC).", "rev-vdW-DF2 relaxation of a slab in our DFT code (88 atoms): 45 s on 16 vCPUs (AMD EPYC).", "rev-vdW-DF2 single point on a slab in our DFT code, with a search for lower electronic states, 3 runs (88 to 99 atoms): 40 to 409 s each on 16 vCPUs (AMD EPYC).", "r²SCAN+rVV10 single point on a slab in our DFT code, with a search for lower electronic states, 2 runs (88 to 99 atoms): 124 to 233 s each on 16 vCPUs (AMD EPYC).", "optB88-vdW single point on a slab in our DFT code, with a search for lower electronic states, 2 runs (88 to 99 atoms): 56 to 93 s each on 16 vCPUs (AMD EPYC).", "RPBE single point on a slab in our DFT code, with a search for lower electronic states, 2 runs (88 to 99 atoms): 32 to 62 s each on 16 vCPUs (AMD EPYC).", "searches for saddles and their ends with a learned potential, and not DFT (99 atoms): 27 s on one shared H100.", "rev-vdW-DF2 force constants of an adsorbate by finite differences in our DFT code, 2 runs (99 atoms): 1,278 to 1,372 s each on 16 vCPUs (AMD EPYC)."]}